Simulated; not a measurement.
{"formula": "Pd4Cu5Au", "space_group": "P4/mmm", "property": "optical response and colour of a metal", "method": {"name": "r²SCAN", "program": "dft", "known_error": "In our tests on 21 metals, its reflectance near 633 nm missed the measured one by 4 percentage points in the median, but by 19 to 28 in copper, TiN and AuAl₂, and in an earlier test by 38 in VN."}, "notes": ["The spectrum is that of independent particles, without local fields or spin–orbit coupling. The free electrons' damping isn't calculated, but taken as 0.1 eV. The transitions between bands are smeared by 0.1 eV, and their lifetimes, which would smooth peaks and dips, are left out.", "A reflectance is a flat surface's at normal incidence, and the colour is that of its mirror reflection in daylight. They and ε are means over polarisations. The film is free-standing and has that mean ε, and the sunlight is AM1.5G. The sphere is far smaller than the wavelength, and a value for a range is a mean over photon energy.", "r²SCAN puts the filled d bands of Cu too high, so any transitions from them begin too low, in a true metal by some tenths of an eV.", "The lowest plasmon is taken as the first energy at which ε₁ rises through zero with an ε₂ under 2, or under 5 if that zero is sharp."], "structure": {"cell": {"a": 3.016, "c": 14.793}, "sites": [["Pd", "2g", 0, 0, 0.0988], ["Pd", "2g", 0, 0, 0.2965], ["Cu", "1c", 0.5, 0.5, 0], ["Cu", "2h", 0.5, 0.5, 0.197], ["Cu", "2h", 0.5, 0.5, 0.3941], ["Au", "1b", 0, 0, 0.5]], "relaxed_in": "r²SCAN", "starting_structure": "a calculated one from the Alexandria database"}, "values": {"unscreened_plasma_energy_of_free_electrons_eV": 5.77, "least_unscreened_plasma_energy_over_polarisations_eV": 5.69, "polarisation_of_plasmon_and_onset": "none, as they are those of the mean ε", "lowest_plasmon_eV": null, "interband_onset_eV": null, "reflectance_percent": {"450 nm": 55, "550 nm": 61, "633 nm": 64, "650 nm": 65}, "permittivity_at_633_nm": {"ε1": -9.5, "ε2": 18}, "interband_ε2": {"0.5 eV": 28, "0.75 eV": 36, "1 eV": 29, "1.25 eV": 31, "1.5 eV": 27, "2 eV": 17, "3 eV": 9.6, "5 eV": 5.4}, "plasmonic_quality_−ε1/ε2_at_633_nm": 0.53, "colour_CIELAB": {"L*": 82, "a*": 1, "b*": 5, "C*": 5}, "sunlight_absorbed_by_an_opaque_piece_percent": 34, "daylight_through_a_10_nm_film_percent": 27, "width_of_hyperbolic_range_eV": 0.0, "absorption_of_a_small_sphere_in_water_um2_per_um3": {"400 to 700 nm": 20, "700 to 1350 nm": 4.6}, "mean_interband_ε2_from_800_to_2500_nm": 31}, "ground_state": {"method": "r²SCAN", "program": "dft", "energy_above_hull_meV_per_atom": 14, "magnetic_order": "none"}, "notes_on_the_results": {"notes": ["The free electrons' plasma energy is 5.77 eV (5.8 across c and 5.7 along c). The mean ε₁ first rises through zero at 6.95 eV, but with an ε₂ of 2.9 that is too damped to count as a plasmon. With such a loss a zero counts only if its width is under a fifth of its energy, and this one's width is 5.25 eV. The mean ε has no plasmon up to 24 eV.", "The mean ε₂ of the transitions between bands is already over 1 at 0.3 eV, the lowest energy that is looked at, so no onset is given.", "The absorption of a small sphere of it in water has no strong, clear peak between 0.5 and 5 eV, but rises to 80 μm² per μm³ by 5 eV. The sphere's plasmon needs ε₁ near −3.5 and a small ε₂.", "From 6.91 eV to 6.97 eV, ε₁ is negative for one polarisation and positive for another. But to count as hyperbolic it has to be larger in size than ε₂ in both, and no such range is 0.05 eV wide. Within that stretch it comes nearest at 6.94 eV, where ε is −0.04 + 3.0i across c and 0.04 + 2.8i along c."]}, "run_times": {"this_property": ["r²SCAN single point with independent-particle optics (10 atoms, 392 k-points, 158 bands, k·p interpolation between the k-points): 2.8 min on 4 vCPUs (AMD EPYC)."]}}